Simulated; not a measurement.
{"formula": "Ca2SiO3(OH)2", "space_group": "Pbca", "property": "Bader charges", "method": {"name": "r²SCAN, with Bader's analysis of the density", "program": "our DFT code", "known_error": "In our tests on over 100 crystals, our DFT code's and VASP's mean charges of an element differed by 0.01 e in the median, and by about 0.3 e at most, in perchlorates, where our DFT code's match a calculation with all the electrons."}, "notes": ["Sites are numbered by element in the order of the structure's list, and are given only where an element's atoms differ by 0.05 e or more.", "A Bader charge is not an oxidation state: in a salt it's usually smaller, and in an alloy it also counts how the atoms share the space.", "Our own script averages the atoms' charges, and gives any maximum of the density on a bond between two like atoms of a non-metal or metalloid to those atoms.", "The remaining notes are on the crystal's structure and ground state.", "The gap in r²SCAN is typically 20 to 30% too narrow, by our tests."], "structure": {"cell": {"a": 9.169, "b": 10.652, "c": 9.439}, "sites": [["Ca", "8c", 0.0054, 0.1117, 0.1546], ["Ca", "8c", 0.1695, 0.0688, 0.5164], ["H", "8c", 0.0587, 0.6204, 0.7614], ["H", "8c", 0.1002, 0.6766, 0.0688], ["Si", "8c", 0.2133, 0.1594, 0.8317], ["O", "8c", 0.0476, 0.6046, 0.1051], ["O", "8c", 0.0992, 0.1909, 0.7054], ["O", "8c", 0.1382, 0.0645, 0.9453], ["O", "8c", 0.1529, 0.5726, 0.7521], ["O", "8c", 0.2066, 0.7207, 0.4]], "relaxed_in": "r²SCAN", "starting_structure": "a measured one from the Crystallography Open Database"}, "values": {"mean_charges_e": {"Ca": 1.63, "H": 0.6, "Si": 3.3, "O": -1.55}, "charges_of_unlike_sites_e": {"H1": 0.64, "H2": 0.57, "O1": -1.37, "O2": -1.61, "O3": -1.63, "O4": -1.52, "O5": -1.62}, "mean_basin_volumes_Å3": {"Ca": 12.1, "H": 2.0, "Si": 2.9, "O": 16.8}}, "ground_state": {"method": "r²SCAN", "program": "our DFT code", "energy_above_hull_meV_per_atom": 0, "magnetic_order": "none"}, "run_times": {"this_property": ["Our DFT code, r²SCAN single point with Bader charges (80 atoms, 54 k-points): 51 s on 16 vCPUs (AMD EPYC)."]}}